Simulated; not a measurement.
{"material": "Pd(001) on Y₂Si₂O₇(110) (thortveitite structure)", "family": "metal films on oxides and halides", "design": {"metal": "Pd(001)", "substrate": "Y2Si2O7(110)"}, "interface": "Pd(001) on Y₂Si₂O₇(110) (thortveitite structure)", "metal_structure": "fcc", "model": "A clean film on a clean face, at 0 K. It is strained to a common cell with at least six of its atoms to a layer, and never to a smaller one or a multiple of that, even where the two lattices match, so it usually meets the face at many different sites. The work of adhesion is the work to part them, or twice the metal's surface energy if that is less. The contact angle follows from it by the Young–Dupré equation.", "method": "r²SCAN+rVV10 with PAW at 450 eV, in the DFT code. The learned potential PET-MAD searched for the face's reconstruction and the film's placing, and DFT relaxed the lowest that it found, with the ceramic's lower half held and the film's outer layers rigid. There is no dipole correction. Each material's crystal and surface energy, and an insulator's band edges, were calculated once beforehand, and aren't among this design's timed runs.", "check_against_measurements": {"summary": "The work of adhesion was compared with published wetting, mostly read at second hand (Harding 1970, Ogino 1973, Li 1992, Gladkikh 2015, and others). Nearly all is of liquid drops, whose works were divided by 0.78, the median ratio of the liquids' measured tensions to the calculated surface energies. On 46 pairs, changes were 0.73 J/m² off, against 0.84 for predicting none, but changes of substrate alone were no better than predicting none, and Fe, Co and Ni on silica came out about 1 J/m² too low. So the least change is supported only for a change of metal. A single contact angle, fitted to all pairs, does better, at 0.60. Pairs that reacted in the laboratory were left out, though some are allowed here, such as Ti on MgO. The angle was not scored, and the height and the barrier are unchecked. Three pairs that were found later, on Y₂O₃ and BaTiO₃, were missed by 0.4 to 0.6 J/m², and leave those figures nearly as they are. Only 16 of the listed crystals were compared, so the rest are unchecked, as are films of Sb, Bi and compounds.", "properties": {"work of adhesion": {"bar": "missed, with an error in a change of 0.73 J/m² where at most 0.45 was allowed, and 73% of signs right where 80% were needed", "least_change_taken_as_resolved": "0.8 J/m²"}}, "failed": {"a work of adhesion's change between two substrates": "an error in a change of 0.68 J/m², against a bar of 0.45 and 0.60 for predicting no change"}}, "work_of_adhesion_J_per_m2": 1.16, "work_to_part_J_per_m2": 1.16, "work_to_part_before_sides_relax_J_per_m2": 1.28, "work_to_part_by_PET_MAD_J_per_m2": 0.8, "given_back_as_sides_relax_J_per_m2": {"film": 0.04, "ceramic": 0.08}, "contact_angle_degrees": 116, "metal_surface_energy_J_per_m2": 2.1, "ceramic_surface_energy_mean_of_both_faces_J_per_m2": 1.31, "first_layer_above_highest_ceramic_atom_angstrom": 2.02, "first_layer_to_nearest_ceramic_atom": {"Pd–O": {"least_angstrom": 2.13, "mean_angstrom": 2.56, "film_atoms": 10, "film_atoms_near_the_least": 6, "near_means_within_angstrom": 0.35}, "Pd–Y": {"least_angstrom": 2.9, "mean_angstrom": 3.15, "film_atoms": 10, "film_atoms_near_the_least": 6, "near_means_within_angstrom": 0.35}, "Pd–Si": {"least_angstrom": 3.22, "mean_angstrom": 3.61, "film_atoms": 10, "film_atoms_near_the_least": 5, "near_means_within_angstrom": 0.35}}, "in_the_top_angstrom_of_a_cell_of_the_bare_face": "2 O, 1 Y and 1 Si", "area_angstrom2": 79.3, "film_principal_strains": [0.0464, 0.0009], "angle_as_laid_between_film_shortest_in_plane_bond_and_face_shortest_repeat_degrees": 0.0, "k_mesh": [3, 3, 1], "electron_barrier_with_HSE06_edges_eV": 3.09, "ceramic_HSE06_gap_on_its_mesh_eV": 6.62, "barrier_range_over_the_middle_atoms_eV": 0.36, "barrier_definition": "The bulk's HSE06 conduction edge, lined up on the electrostatic potential at the slab's middle atoms, less the slab's r²SCAN+rVV10 Fermi level. The range is the span of those atoms' line-ups. That span is between single sites of a thin, relaxed slab, and isn't the mean's error. In 173 test designs the innermost atoms alone moved the mean by at most about 0.25 eV.", "bulk_HSE06_and_r2SCAN_edges_seconds_on_16_CPUs": 20, "crystals": ["Y₂Si₂O₇ is indexed in C2/m, with a = 6.875 Å, b = 8.963 Å, c = 4.717 Å, β = 101.7°, as DFT relaxed it. It started from the Crystallography Open Database's entry 2013549, which PET-MAD relaxed first."], "structure_relaxed_by_PET_MAD": {"cell_angstrom": [[-5.416, 5.605, 0.0], [-8.735, -5.605, 0.0], [0.0, 0.0, 28.436]], "elements": ["O", "O", "O", "O", "O", "O", "Y", "Y", "Y", "Si", "Si", "Si", "O", "O", "O", "O", "O", "O", "O", "O", "O", "Si", "Si", "Si", "Y", "Y", "Y", "O", "O", "O", "O", "O", "O", "O", "O", "O", "O", "O", "O", "Y", "Y", "Y", "Si", "Si", "Si", "O", "O", "O", "O", "O", "O", "O", "O", "O", "Si", "Si", "Si", "Y", "Y", "Y", "O", "O", "O", "O", "O", "O", "Pd", "Pd", "Pd", "Pd", "Pd", "Pd", "Pd", "Pd", "Pd", "Pd", "Pd", "Pd", "Pd", "Pd", "Pd", "Pd", "Pd", "Pd", "Pd", "Pd", "Pd", "Pd", "Pd", "Pd", "Pd", "Pd", "Pd", "Pd", "Pd", "Pd", "Pd", "Pd", "Pd", "Pd", "Pd", "Pd", "Pd", "Pd", "Pd", "Pd"], "positions_angstrom": [[-7.64, 3.027, 5.726], [-11.657, -2.577, 5.726], [-6.94, -2.577, 5.726], [-4.449, 0.73, 5.5], [-8.467, -4.874, 5.5], [-9.166, 0.73, 5.5], [-1.251, -0.68, 6.073], [-10.685, -0.68, 6.073], [-5.968, -0.68, 6.073], [-8.317, 1.747, 6.428], [-3.6, 1.747, 6.428], [-7.618, -3.858, 6.428], [-7.196, 0.748, 7.148], [-2.479, 0.748, 7.148], [-11.913, 0.748, 7.148], [-9.236, 2.3, 7.691], [-4.519, 2.3, 7.691], [-8.536, -3.304, 7.691], [-6.013, 4.511, 8.093], [-10.031, -1.093, 8.093], [-5.314, -1.093, 8.093], [-5.144, 3.315, 8.805], [-9.162, -2.289, 8.805], [-4.444, -2.289, 8.805], [-6.802, 0.303, 9.303], [-2.085, 0.303, 9.303], [-11.519, 0.303, 9.303], [-3.272, -1.587, 9.692], [-3.972, 4.018, 9.692], [-7.989, -1.587, 9.692], [-6.093, 2.366, 9.723], [-10.11, -3.239, 9.723], [-5.394, -3.239, 9.723], [-8.221, 1.016, 10.862], [-3.514, 1.016, 10.913], [-7.525, -4.586, 10.882], [-6.367, 5.024, 11.078], [-10.388, -0.586, 11.059], [-5.667, -0.59, 11.079], [-7.55, 3.105, 11.386], [-11.565, -2.496, 11.375], [-6.845, -2.499, 11.379], [-9.15, 0.109, 11.844], [-4.429, 0.083, 11.892], [-13.861, 0.105, 11.87], [-3.548, -1.077, 12.633], [-12.985, -1.042, 12.639], [-8.291, -1.044, 12.622], [-5.016, 1.129, 13.008], [-9.011, -4.385, 12.937], [-9.733, 1.252, 12.868], [-7.053, 2.691, 13.528], [-11.112, -2.936, 13.519], [-6.41, -2.948, 13.547], [-5.947, 1.701, 14.226], [-9.958, -3.892, 14.175], [-10.641, 1.699, 14.152], [-2.826, -1.476, 14.726], [-12.251, -1.457, 14.712], [-7.602, -1.475, 14.695], [-9.771, 2.662, 15.106], [-5.088, 2.687, 15.174], [-9.145, -2.929, 15.188], [-6.61, 0.446, 14.99], [-1.79, 0.408, 14.923], [-11.119, 0.378, 14.933], [-12.694, 5.747, 17.152], [-10.053, 2.924, 17.189], [-10.132, 0.092, 17.075], [-12.8, 2.873, 17.314], [-12.968, 0.074, 17.279], [-13.077, -2.772, 17.211], [-15.672, 2.964, 17.104], [-15.736, 0.102, 17.123], [-7.198, 2.926, 17.281], [-9.841, 5.661, 17.248], [-5.818, 1.482, 19.139], [-8.526, 4.306, 19.124], [-8.658, 1.49, 19.094], [-11.352, 4.286, 19.113], [-11.454, 1.45, 19.13], [-11.583, -1.368, 19.066], [-14.203, 4.365, 19.057], [-14.334, 1.524, 19.12], [-14.444, -1.284, 19.111], [-17.12, 1.491, 19.092], [-12.712, 5.697, 20.99], [-10.003, 2.894, 20.99], [-10.125, 0.092, 20.99], [-12.834, 2.894, 20.99], [-12.956, 0.092, 20.99], [-13.078, -2.71, 20.99], [-15.664, 2.894, 20.99], [-15.786, 0.092, 20.99], [-7.173, 2.894, 20.99], [-9.881, 5.697, 20.99], [-5.819, 1.493, 22.936], [-8.527, 4.296, 22.936], [-8.649, 1.493, 22.936], [-11.358, 4.296, 22.936], [-11.48, 1.493, 22.936], [-11.602, -1.309, 22.936], [-14.188, 4.296, 22.936], [-14.31, 1.493, 22.936], [-14.432, -1.309, 22.936], [-17.14, 1.493, 22.936]]}, "structure_relaxed_by_DFT": {"cell_angstrom": [[-5.416, 5.605, 0.0], [-8.735, -5.605, 0.0], [0.0, 0.0, 28.436]], "elements": ["O", "O", "O", "O", "O", "O", "Y", "Y", "Y", "Si", "Si", "Si", "O", "O", "O", "O", "O", "O", "O", "O", "O", "Si", "Si", "Si", "Y", "Y", "Y", "O", "O", "O", "O", "O", "O", "O", "O", "O", "O", "O", "O", "Y", "Y", "Y", "Si", "Si", "Si", "O", "O", "O", "O", "O", "O", "O", "O", "O", "Si", "Si", "Si", "Y", "Y", "Y", "O", "O", "O", "O", "O", "O", "Pd", "Pd", "Pd", "Pd", "Pd", "Pd", "Pd", "Pd", "Pd", "Pd", "Pd", "Pd", "Pd", "Pd", "Pd", "Pd", "Pd", "Pd", "Pd", "Pd", "Pd", "Pd", "Pd", "Pd", "Pd", "Pd", "Pd", "Pd", "Pd", "Pd", "Pd", "Pd", "Pd", "Pd", "Pd", "Pd", "Pd", "Pd", "Pd", "Pd"], "positions_angstrom": [[-7.64, 3.027, 5.726], [-11.657, -2.577, 5.726], [-6.94, -2.577, 5.726], [-4.449, 0.73, 5.5], [-8.467, -4.874, 5.5], [-9.166, 0.73, 5.5], [-1.251, -0.68, 6.073], [-10.685, -0.68, 6.073], [-5.968, -0.68, 6.073], [-8.317, 1.747, 6.428], [-3.6, 1.747, 6.428], [-7.618, -3.858, 6.428], [-7.196, 0.748, 7.148], [-2.479, 0.748, 7.148], [-11.913, 0.748, 7.148], [-9.236, 2.3, 7.691], [-4.519, 2.3, 7.691], [-8.536, -3.304, 7.691], [-6.013, 4.511, 8.093], [-10.031, -1.093, 8.093], [-5.314, -1.093, 8.093], [-5.144, 3.315, 8.805], [-9.162, -2.289, 8.805], [-4.444, -2.289, 8.805], [-6.802, 0.303, 9.303], [-2.085, 0.303, 9.303], [-11.519, 0.303, 9.303], [-3.272, -1.587, 9.692], [-3.972, 4.018, 9.692], [-7.989, -1.587, 9.692], [-6.093, 2.366, 9.723], [-10.11, -3.239, 9.723], [-5.394, -3.239, 9.723], [-8.222, 1.014, 10.836], [-3.518, 1.014, 10.888], [-7.53, -4.59, 10.858], [-6.376, 5.025, 11.078], [-10.393, -0.586, 11.056], [-5.67, -0.598, 11.071], [-7.559, 3.101, 11.383], [-11.572, -2.5, 11.367], [-6.852, -2.506, 11.369], [-9.154, 0.119, 11.827], [-4.432, 0.084, 11.872], [-13.867, 0.113, 11.859], [-3.553, -1.07, 12.625], [-12.996, -1.032, 12.633], [-8.298, -1.028, 12.616], [-5.025, 1.154, 12.962], [-9.01, -4.341, 12.898], [-9.73, 1.303, 12.815], [-7.068, 2.687, 13.524], [-11.136, -2.946, 13.502], [-6.449, -2.979, 13.526], [-5.947, 1.697, 14.197], [-9.962, -3.885, 14.147], [-10.645, 1.702, 14.112], [-2.822, -1.476, 14.712], [-12.245, -1.456, 14.694], [-7.596, -1.481, 14.673], [-9.81, 2.702, 15.061], [-5.065, 2.667, 15.14], [-9.175, -2.895, 15.161], [-6.607, 0.436, 14.956], [-1.766, 0.4, 14.886], [-11.074, 0.355, 14.874], [-12.697, 5.736, 17.136], [-10.03, 2.939, 17.167], [-10.123, 0.086, 17.083], [-12.797, 2.887, 17.287], [-12.973, 0.097, 17.253], [-13.086, -2.726, 17.193], [-15.698, 2.958, 17.102], [-15.768, 0.092, 17.113], [-7.196, 2.923, 17.268], [-9.85, 5.689, 17.237], [-5.819, 1.489, 19.101], [-8.527, 4.313, 19.09], [-8.667, 1.485, 19.061], [-11.354, 4.294, 19.084], [-11.447, 1.477, 19.089], [-11.59, -1.345, 19.049], [-14.2, 4.354, 19.042], [-14.341, 1.514, 19.081], [-14.442, -1.278, 19.081], [-17.117, 1.51, 19.062], [-12.712, 5.704, 20.929], [-10.004, 2.901, 20.929], [-10.126, 0.099, 20.929], [-12.834, 2.901, 20.929], [-12.956, 0.099, 20.929], [-13.078, -2.703, 20.929], [-15.664, 2.901, 20.929], [-15.786, 0.099, 20.929], [-7.174, 2.901, 20.929], [-9.882, 5.704, 20.929], [-5.82, 1.5, 22.875], [-8.528, 4.302, 22.875], [-8.65, 1.5, 22.875], [-11.358, 4.302, 22.875], [-11.48, 1.5, 22.875], [-11.602, -1.302, 22.875], [-14.188, 4.302, 22.875], [-14.31, 1.5, 22.875], [-14.432, -1.302, 22.875], [-17.14, 1.5, 22.875]]}, "run_times": ["search of a film's placings with PET-MAD (106 atoms): 102 s on 16 vCPUs (AMD EPYC).", "r²SCAN+rVV10 relaxation of a slab, 5 runs (40 to 106 atoms): 41 to 151 s each on 16 vCPUs (AMD EPYC).", "r²SCAN+rVV10 levels of a slab (106 atoms): 83 s on 16 vCPUs (AMD EPYC)."]}